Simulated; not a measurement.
{"formula": "Hf2O(PO4)2", "space_group": "C2/m", "property": "electronic permittivity and Born charges", "method": {"name": "HSE06 perturbation theory, with the ions held, on the structure from r²SCAN", "program": "dft", "known_error": "In our tests of HSE06 on 19 crystals without moments, the electronic permittivity was typically 2% from the measured one, and at worst 35% too low."}, "notes": ["The indices and the reflectance, at normal incidence, hold well below the gap and above the vibrations, and the polarisability is by Clausius and Mossotti's relation. A single permittivity is a mean over directions, and the single index and the reflectance follow from the mean electronic permittivity. The principal indices are listed lowest first, and the birefringence is their spread.", "Tensors have x along a and y in the plane of a and b, and a Born tensor is that of the atom at its site's listed position, with a row for each direction of the field. An element's sites are numbered in the structure's order.", "The structure's stability wasn't tested in HSE06.", "The values leave out spin–orbit coupling.", "The remaining notes are on the crystal's structure and ground state.", "The gap in r²SCAN is typically 20 to 30% too narrow, by our tests."], "values": {"electronic_permittivity": 2.98, "refractive_index": 1.73, "principal_refractive_indices": [1.713, 1.725, 1.741], "birefringence": 0.028, "reflectance_below_the_gap": 0.071, "electronic_polarisability_Å3_per_formula_unit": 16.1, "electronic_permittivity_tensor": [[2.96, 0, 0.02], [0, 3.03, 0], [0.02, 0, 2.95]], "born_charges_e": [{"site": "Hf1", "mean": 5.06, "tensor": [[4.58, 0, 0.36], [0, 5.12, 0], [0.07, 0, 5.48]]}, {"site": "Hf2", "mean": 5.17, "tensor": [[5.28, 0, 0.23], [0, 5.35, 0], [0.47, 0, 4.88]]}, {"site": "P1", "mean": 4.2, "tensor": [[3.84, 0, -0.15], [0, 4.83, 0], [-0.17, 0, 3.91]]}, {"site": "P2", "mean": 4.12, "tensor": [[4.17, 0, -0.22], [0, 4.61, 0], [-0.22, 0, 3.59]]}, {"site": "O1", "mean": -1.96, "tensor": [[-1.23, 0, -0.21], [0, -1.22, 0], [-0.04, 0, -3.43]]}, {"site": "O2", "mean": -2.4, "tensor": [[-3.22, 0, -0.57], [0, -0.96, 0], [-0.7, 0, -3.01]]}, {"site": "O3", "mean": -2.12, "tensor": [[-3.02, 0, -0.57], [0, -1.13, 0], [-0.7, 0, -2.19]]}, {"site": "O4", "mean": -1.91, "tensor": [[-3.14, 0, 0.71], [0, -1.18, 0], [0.59, 0, -1.41]]}, {"site": "O5", "mean": -2.01, "tensor": [[-2.15, 0, -0.39], [0, -1.09, 0], [-0.01, 0, -2.8]]}, {"site": "O6", "mean": -1.99, "tensor": [[-1.35, -0.98, 0.2], [-0.75, -3.47, 0.42], [0.17, 0.46, -1.16]]}, {"site": "O7", "mean": -2.08, "tensor": [[-1.2, 0.34, 0.2], [0.35, -3.69, -0.56], [0.19, -0.79, -1.35]]}]}, "structure": {"cell": {"a": 13.692, "b": 6.59, "c": 10.075, "beta": 131.69}, "sites": [["Hf", "4i", 0.0571, 0, 0.4028], ["Hf", "4i", 0.3158, 0, 0.8649], ["P", "4i", 0.1698, 0, 0.0427], ["P", "4i", 0.4075, 0, 0.6639], ["O", "4i", 0.0327, 0, 0.8566], ["O", "4i", 0.1142, 0, 0.6565], ["O", "4i", 0.2667, 0, 0.5963], ["O", "4i", 0.2732, 0, 0.025], ["O", "4i", 0.4847, 0, 0.8668], ["O", "8j", 0.0696, 0.3108, 0.3965], ["O", "8j", 0.1849, 0.1899, 0.1422]], "relaxed_in": "r²SCAN", "starting_structure": "a calculated one from the Materials Project"}, "ground_state": {"method": "r²SCAN", "program": "dft", "energy_above_hull_meV_per_atom": 0, "magnetic_order": "none"}, "run_times": {"this_property": ["HSE06 single point (26 atoms, 12 k-points): 22 s on 16 vCPUs (AMD EPYC).", "HSE06 DFPT permittivity and Born charges with their ground state (26 atoms, 12 k-points): 7.9 min on 16 vCPUs (AMD EPYC).", "Together these used 2.2 vCPU-hours."]}}